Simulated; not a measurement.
{"formula": "SrY5In3", "space_group": "P6_3/mcm", "property": "magnetic ground state among collinear orders", "method": {"name": "r²SCAN", "program": "dft", "known_error": "On metals with no moment on V to Ni or in an f shell in our tests, it told rightly whether a magnet has a net moment or is an antiferromagnet in 4 of 7, gave moments to 7 of 18 that have no magnetic order, and made weak magnets' moments several times too large. Its competing phases and elements may have used any of our builds. Put on one zero, their energies agreed within 0.13 meV per atom in nine of ten, but about one magnetic run in fifty ended in another state."}, "notes": ["The moments are spins alone, and a site's is that within a sphere whose radius is about 0.4 of its atom's shortest bond.", "A label such as Y1 counts that element's sites, in the structure's order.", "The polarisation is averaged over about 0.1 eV.", "r²SCAN can give a metal moments that are too large, or that the real one lacks, and can choose the wrong order."], "caution": "Some of these results are doubtful; see the notes after them.", "values": {"magnetic_order": "ferromagnetic", "kind_of_order_is_decided_in_this_method": false, "net_moment_μB_per_formula_unit": 1.75, "magnetisation_T": 0.077, "site_moments_μB": {"Y1": 0.32, "Y2": [0.14, 0.1], "In": [-0.03, -0.06]}, "spin_polarisation_at_fermi_level_percent": 58, "list_of_orders": [{"order": "parallel spins", "energy_meV_per_magnetic_atom": 0}, {"order": "spins opposed in none of the Y1–Y1 pairs at 3.45 Å and 1/3 at 5.44 Å", "energy_meV_per_magnetic_atom": 4.0}, {"order": "spins opposed in half of the Y1–Y1 pairs at 3.45 Å and none at 5.44 Å", "energy_meV_per_magnetic_atom": 6.2}, {"order": "spins opposed in half of the Y1–Y1 pairs at 3.45 Å and 1/3 at 5.44 Å", "energy_meV_per_magnetic_atom": 12.6}]}, "structure": {"cell": {"a": 9.416, "c": 6.904}, "sites": [["Sr", "2b", 0, 0, 0], ["Y", "4d", "1/3", "2/3", 0], ["Y", "6g", 0.3352, 0, 0.25], ["In", "6g", 0.6623, 0, 0.25]], "relaxed_in": "r²SCAN", "starting_structure": "a calculated one from the Alexandria database"}, "ground_state": {"method": "r²SCAN", "program": "dft", "energy_above_hull_meV_per_atom": 40}, "notes_on_the_results": {"notes": ["By their coarse meshes of k-points, the list's energies can be several meV off.", "The magnetic order is undecided, since the lowest states are too close to rank with confidence. One of them has opposed spins and no net moment, and the values are for another.", "This is the lowest state found from 14 collinear starts. The list's distances and energies, per magnetic atom, are from rougher runs with fewer k-points, on the structure to which parallel spins first relaxed. With the two compared states relaxed and with the full k-points, the best other state (spins opposed in half of the pairs at 3.45 Å and none at 5.44 Å) lies 2.5 meV per magnetic atom higher. The list leaves out further states, from +15.3 up. The atoms that count as magnetic here are 2/5 of the Y.", "Parallel spins gain 6.4 meV per magnetic atom by a distortion that changes the crystal's symmetry, to which an opposed order led, and the comparison allows for that.", "A distortion to a lower symmetry shifts atoms by up to 0.06 Å, which is averaged out in the structure that is given."]}}